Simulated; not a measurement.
{"film": "amorphous In–Ga oxide (In:Ga = 1:5)", "defect": "one added H", "method": "Plane-wave PAW DFT in VASP 6.6.1, with the potentials In_d, Ga_d_GW, Zn, O and H, at 450 eV, in a periodic amorphous cell of about 72 metal atoms, made self-consistent at the one k-point (¼, ¼, ¼). Each run begins with a rough one in PBEsol, which in a charged cell gives a BRMIX warning, as it starts from neutral atoms. Every run is a single point at a structure that r²SCAN relaxed in our DFT code, in a cell that a learned potential had quenched. A defect's structure is a minimum from a search about one site. It needn't be the lowest there, nor its charge the stable one. The cell has one defect for about 100 O, and a uniform background cancels any charge. Its O are matched to the perfect film's by the least movement, which also names any vacant site, and a distance from the defect is from the nearest of that site and its H. r²SCAN and LAK are meta-GGAs, and HSE06 is a screened hybrid. A shift is a core electron's binding energy, as XPS sees it, less its element's mean in the perfect cell. An initial-state shift has no hole, and is that of the depth of r²SCAN's 1s level, for the metals too. A shift with the hole comes from the cost in total energy of taking an electron from one atom's O 1s, In 3d, Ga 2p or Zn 2p shell and out of the cell, while the valence electrons relax, without spin, and the atoms and the other core electrons are held. That cost less the 1s level's depth is set against its mean over eight O, or two atoms of that metal, drawn at random from the perfect cell, and the difference is added to the initial-state shift. A defect's cell is aligned with the perfect one on the levels of the half of the atoms that lie furthest from the defect. The atoms described are any hydroxyl's O, the nearest metal to any H on metal and, where electrons are trapped, the nearby metal or pair of metals whose spheres gain most s electrons in r²SCAN. Beside an H, those must also match the metals that hold the electrons in our DFT code. If that leaves no O or no metal, the most changed one is added, which is that within 4 Å whose 1s level the defect moves most, up or down. In, Ga and Zn count as bonded to O within 2.65, 2.35 and 2.5 Å, and to H within 2.45, 2.2 and 2.25, and H to O within 1.3.", "film's_making": "The film is modelled by 8 cubic, periodic and stoichiometric cells of 180 atoms, with no surface and no hydrogen of their own. A learned potential cooled each from a melt, at 10 K/ps from 1,900 to 700 K, at no pressure. r²SCAN relaxed the cells to zero pressure, though a cube keeps a shear stress of about 1 GPa, and aged them: it put a vacancy (neutral, and +2) or a proton at each O, or a hydride beside each metal atom, relaxed, undid that and relaxed again, and kept any form that was over 0.04 eV lower with no O–O or metal–metal bond. A wider search can still find lower ones. A sputtered or ALD film isn't made so, and its structure may differ.", "known_errors": "An initial-state shift can have the wrong sign beside a defect: in our first 450 or so defects, r²SCAN's hole added 0.4 to 1.0 eV at a hydroxyl, and took 0.3 to 1.0 eV from a metal with trapped electrons, 0.2 ± 0.1 from a hydride's metal and 0.1 ± 0.2 from an O beside a vacancy. Beside a charged defect that was alone, with no free carriers, the shifts would be roughly 0.2 eV higher for each positive charge and lower for each negative one, which can be 100% of them, and that isn't added. The few drawn atoms leave the zero of the shifts with a hole unsure by about 0.04 eV, or 8% of a shift of 0.5 eV. In five defects' cells, a cutoff of 600 eV or four k-points moved r²SCAN's shifts by at most 0.01 eV, or 2% of their mean size. Between gases, such shifts were within about 5% of those of PySCF with all electrons, though each metal had only two or three gases. No larger cell was tried, and no second code has repeated a film.", "lab_check": "Against hydroxyls' measured O 1s shifts in eight crystalline hydroxides and oxyhydroxides, r²SCAN's were 14% (0.16 eV) off on average, mostly too small, which passes our bar of 25%. LAK's and HSE06's were 12% off. In amorphous InGaZnO₄, ZnGa₂O₄ and ZnAl₂O₄, seven separations of O 1s from a metal's line, less the same in that metal's own oxide, were 92% (0.23 eV) off in r²SCAN, which misses that bar, though the sources themselves scatter by 0.1 to 0.3 eV. The shifts of metal–metal bonds in GaSe and InSe had the right sign and were 33% too small, but are too few for a test. No shift at a vacancy or a hydride was checked.", "series": "XPS shifts: added H atoms in amorphous In–Ga oxide (In:Ga = 1:5)", "cell": {"name": "cell 7, site 85", "atoms_with_no_defect": "In12 Ga60 O108", "side_Å": 12.94, "film's_density_g/cm³": 5.5}, "charge": "−1", "hydrogen_is": "a hydroxyl", "atoms_within_4_Å_of_the_defect_or_described_below,_by_their_numbers_in_this_cell,_xyz_in_Å": "H 180: 0.00 0.00 0.00; O 85: 0.71 -0.63 0.20; O 163: -0.91 1.82 0.15; Ga 56: 2.29 0.35 0.43; O 104: -2.24 -0.37 0.95; Ga 65: -1.05 -0.03 2.39; Ga 49: 0.32 2.39 -1.15; Ga 28: -2.47 0.96 -0.38; Ga 55: 0.56 -2.50 -1.10; O 144: 2.07 1.84 -0.69; O 157: -0.09 1.36 -2.58; O 142: -0.34 -3.02 0.46; O 130: 1.24 -1.40 -2.48; Ga 13: -2.02 -2.26 0.81; O 165: -2.34 -2.23 -1.01; O 73: -2.80 0.37 -2.07; O 113: 3.41 -0.90 -0.34; O 161: -1.02 -2.04 2.72; O 141: 2.81 0.87 2.11; Ga 38: 0.57 -2.94 2.09; In 2: 0.97 1.48 3.20; Ga 16: 0.69 0.00 -3.61; O 75: 2.35 -2.47 2.08", "about_this_form": ["Its H is bonded as at charge +1, and metals nearby trap the two further electrons. Except in Ga-rich films with no In, such forms nearly always lie over their site's form at +1 in HSE06, even with the Fermi level at the conduction edge."], "atoms": [{"line": "O 1s of atom 85", "is": "a hydroxyl's O", "neighbours_(and_how_many_O_each_metal_has)": "Ga at 1.87 Å (4 O), Ga at 2.29 Å (5 O); H at 0.969 Å", "from_the_defect_Å": 0.97, "in_the_perfect_film": "Ga at 1.87 Å (5 O), Ga at 1.94 Å (4 O), In at 2.16 Å (6 O)", "moved_from_there_Å": 1.86, "initial-state_shift_in_r²SCAN_eV": 0.59, "of_which_the_change_from_the_perfect_film_eV": 0.22, "shift_with_the_hole_eV": {"r²SCAN": 1.13, "LAK": 1.29, "HSE06": 1.13}}, {"line": "Ga 2p of atom 65", "is": "a metal with a share of the trapped electrons", "neighbours": "O at 1.90, 1.95 and 2.04 Å; nearest metal In at 2.66 Å", "from_the_defect_Å": 2.61, "in_the_perfect_film": "O at 1.87, 1.88, 1.95, 1.99 and 2.12 Å; nearest metal Ga at 2.87 Å", "moved_from_there_Å": 0.89, "s_electrons_gained_in_r²SCAN": 0.2, "initial-state_shift_in_r²SCAN_eV": 0.42, "of_which_the_change_from_the_perfect_film_eV": -0.35, "shift_with_the_hole_eV": {"r²SCAN": -0.11, "LAK": -0.12, "HSE06": -0.15}}, {"line": "In 3d of atom 2", "is": "a metal with a share of the trapped electrons", "neighbours": "O at 2.17, 2.22, 2.24, 2.31 and 2.31 Å; nearest metal Ga at 2.66 Å", "from_the_defect_Å": 3.66, "in_the_perfect_film": "O at 2.12, 2.12, 2.14, 2.16, 2.18 and 2.57 Å; nearest metal Ga at 2.98 Å", "moved_from_there_Å": 0.38, "s_electrons_gained_in_r²SCAN": 0.07, "initial-state_shift_in_r²SCAN_eV": 0.11, "of_which_the_change_from_the_perfect_film_eV": -0.04, "shift_with_the_hole_eV": {"r²SCAN": -0.3, "LAK": -0.32, "HSE06": -0.36}}], "other_atoms_within_4_Å": {"columns": "the atom (and its neighbours), its distance from the defect in Å, its initial-state shift in r²SCAN, and the change in that from the perfect film, in eV", "rows": ["O 163 (InGa2, was InGa3) 2.04 0.21 -0.60", "Ga 56 (4 O) 2.36 0.25 -0.25", "O 104 (Ga3) 2.46 0.44 -0.08", "Ga 49 (4 O) 2.67 0.10 -0.26", "Ga 28 (4 O) 2.68 0.06 -0.41", "Ga 55 (5 O, was 4 O) 2.79 0.15 0.14", "O 144 (Ga3) 2.86 0.32 -0.14", "O 157 (Ga3) 2.92 -0.25 -0.13", "O 142 (Ga3) 3.07 0.07 -0.12", "O 130 (Ga3) 3.11 0.00 -0.05", "Ga 13 (5 O) 3.14 -0.05 0.05", "O 165 (InGa2) 3.39 -0.21 -0.01", "O 73 (InGa2, was InGa3) 3.50 -0.33 -0.60", "O 113 (Ga3) 3.55 0.33 0.03", "O 161 (Ga4, was Ga3) 3.55 0.77 0.77", "O 141 (InGa2) 3.62 0.12 0.13", "Ga 38 (4 O, was 5 O) 3.65 0.31 0.23", "Ga 16 (5 O) 3.67 -0.07 -0.12", "O 75 (Ga3) 3.99 0.22 0.17"]}, "initial-state_shifts_in_r²SCAN_of_the_cell's_107_O_other_than_a_hydroxyl's": {"mean_change_from_the_perfect_film_of_the_12_within_4_Å_eV": -0.05, "greatest_eV": {"here": 1.01, "at_the_same_sites_in_the_perfect_film": 1.1}, "number_over_+0.8_eV": {"here": 2, "at_the_same_sites_in_the_perfect_film": 4}}, "rough_addition_to_the_shifts_beside_the_defect_if_it_were_alone,_with_no_background_or_free_carriers,_as_a_point_charge_in_the_film's_calculated_static_permittivity_eV": -0.22, "mean_seconds_for_one_hole_on_16_vCPUs,_with_the_last_two_starting_from_r²SCAN's_orbitals": {"the start in PBEsol": 291, "r²SCAN": 428, "LAK": 509, "HSE06": 2987}, "run_times": ["r²SCAN ground state, with core levels and field gradients, in VASP, 2 runs (180 to 181 atoms): 568 to 672 s each on 16 vCPUs (Intel Xeon).", "single points with a core hole in r²SCAN, then LAK, then HSE06, in VASP, 3 runs (181 atoms): 3,462 to 5,576 s each on 16 vCPUs (AMD EPYC).", "LAK ground state, with core levels and field gradients, in VASP (181 atoms): 672 s on 16 vCPUs (Intel Xeon).", "HSE06 ground state, with core levels and field gradients, in VASP (181 atoms): 2,782 s on 16 vCPUs (Intel Xeon)."]}